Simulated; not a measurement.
{"formula": "Ba2P2S6", "space_group": "P2_1/c", "property": "Seebeck coefficient against doping and temperature", "of": {"carriers": "holes"}, "method": {"name": "Boltzmann equation at a constant relaxation time, on r²SCAN's bands with spin–orbit coupling and without rVV10", "program": "The DFT code and BoltzTraP2 26.3.1", "known_error": "In our only tests with gaps over 1 eV in r²SCAN, on three oxides and TiCoSb, whose gaps reach 2.2 eV, it fell short of all 14 measured coefficients, typically by a third. Our checks add no k-points between the lines that a note describes, so a value can occasionally be off by several times what they show, above all where many bands cross near an edge, as in a supercell."}, "notes": ["Each mass is that of one parabolic band with as many holes and the same conductivity or Seebeck coefficient.", "The values without an axis are for grains of all orientations side by side. In so low a symmetry the axes are the conductivity's principal ones, which are found anew at each doping and temperature.", "While one sign of carrier conducts, the coefficient depends on how the relaxation time changes with energy, and not on its length. The second set of values has scattering in proportion to the density of states, which in doped crystals missed measurements by more, nearly always falling short, and sometimes had the wrong sign.", "Doping only moves the Fermi level in the static crystal's bands, which is crude at 10²¹ per cm³. Phonon drag and polarons are left out, and whether the crystal can be so doped or so heated isn't calculated.", "The remaining notes are on the crystal's structure and ground state.", "The gap in r²SCAN+rVV10 is typically 20 to 30% too narrow, by our tests."], "caution": "Some of these results are doubtful; see the notes after them.", "structure": {"cell": {"a": 6.738, "b": 7.568, "c": 11.951, "beta": 123.17}, "sites": [["Ba", "4e", 0.2103, 0.0932, 0.2497], ["P", "4e", 0.1067, 0.6154, 0.061], ["S", "4e", 0.1369, 0.2054, 0.9622], ["S", "4e", 0.283, 0.7023, 0.9784], ["S", "4e", 0.3136, 0.5265, 0.2508]], "relaxed_in": "r²SCAN+rVV10", "starting_structure": "a measured one from the Crystallography Open Database"}, "values": {"net_doping_per_cm3": [1e+18, 1e+19, 1e+20, 1e+21], "seebeck_coefficient_microvolt_per_K": {"300 K": [671, 474, 284, 125], "600 K": [766, 568, 371, 180], "900 K": [807, 608, 410, 214]}, "seebeck_coefficient_with_scattering_by_density_of_states_microvolt_per_K": {"300 K": [568, 371, 182, 58], "600 K": [692, 494, 298, 126], "900 K": [755, 557, 360, 173]}, "seebeck_coefficient_by_axis_microvolt_per_K": {"best conducting": {"300 K": [659, 462, 272, 116], "600 K": [757, 558, 361, 171], "900 K": [796, 598, 400, 204]}, "second": {"300 K": [647, 450, 260, 157], "600 K": [800, 602, 403, 202], "900 K": [828, 629, 431, 231]}, "third": {"300 K": [758, 559, 361, 109], "600 K": [754, 556, 359, 173], "900 K": [804, 605, 408, 215]}}, "conductivity_over_relaxation_time_1e18_per_ohm_m_s": {"300 K": [0.012, 0.12, 1.1, 8.8], "600 K": [0.0077, 0.077, 0.76, 6.8], "900 K": [0.0059, 0.059, 0.59, 5.4]}, "conductivity_over_relaxation_time_by_axis_1e18_per_ohm_m_s": {"best conducting": {"300 K": [0.02, 0.19, 1.8, 14], "600 K": [0.012, 0.12, 1.2, 10], "900 K": [0.0087, 0.087, 0.86, 7.8]}, "second": {"300 K": [0.0098, 0.098, 0.91, 6.7], "600 K": [0.0056, 0.056, 0.56, 5.5], "900 K": [0.0049, 0.049, 0.49, 4.7]}, "third": {"300 K": [0.0053, 0.054, 0.56, 6.1], "600 K": [0.0056, 0.056, 0.55, 4.6], "900 K": [0.0041, 0.041, 0.41, 3.7]}}, "fermi_level_below_the_valence_band_top_eV": {"300 K": [-0.13, -0.07, -0.01, 0.07], "600 K": [-0.34, -0.22, -0.1, 0.03], "900 K": [-0.57, -0.39, -0.21, -0.02]}, "conductivity_mass_in_electron_masses": {"300 K": [2.4, 2.4, 2.6, 3.2], "600 K": [3.6, 3.6, 3.7, 4.2], "900 K": [4.8, 4.8, 4.8, 5.2]}, "seebeck_mass_in_electron_masses": {"300 K": [4.0, 4.0, 4.2, 4.8], "600 K": [4.1, 4.1, 4.1, 4.0], "900 K": [3.8, 3.8, 3.8, 3.6]}, "highest_power_factor_over_relaxation_time_1e10_W_per_m_K2_s": {"300 K": 14, "600 K": 22, "900 K": 25}, "doping_at_that_power_factor_per_cm3": {"300 K": 7e+20, "600 K": 1e+21, "900 K": 1e+21}, "seebeck_coefficient_at_that_power_factor_microvolt_per_K": {"300 K": 150, "600 K": 183, "900 K": 214}, "gap_of_these_bands_eV": 3.58}, "ground_state": {"method": "r²SCAN+rVV10", "program": "dft", "energy_above_hull_meV_per_atom": 0, "magnetic_order": "none"}, "notes_on_the_results": {"notes": ["The bands have a gap of 3.58 eV, against a gap of 3.59 eV without spin–orbit coupling.", "Within 0.3 eV of their top, the valence bands have maxima at the zone-boundary point k = (0.5, 0, 0) (one valley), at the zone-boundary point k = (0.5, 0.5, −0.5) (one valley, 0.04 eV lower), at the zone-boundary point k = (0.5, 0.5, −0.5) (one valley, 0.06 eV lower), at the zone-boundary point k = (0.5, 0, −0.5) (one valley, 0.08 eV lower) and further off at other points. Here k is in the reciprocal axes of the conventional cell. Valleys with a barrier of under 15 meV between them count as one. Where two bands cross, the interpolation can make the crossing look like a valley.", "The sums count the calculated bands' states within 1.2 eV of the band edges, with BoltzTraP2's limit on the Fermi function's argument (fd._FD_XMAX) set to 60. For the second set, our script finds the mean squared velocity at each energy in bins of 0.005 meV, on up to eight randomly shifted k-meshes.", "BoltzTraP2 interpolated the bands from 1,421 k-points that symmetry leaves distinct, and misses further points near the edges by about 1 meV. The crystal's lattice planes lie up to 10.0 Å apart, so each k-point near a band edge was put on a line of 16 across the zone, at right angles to those planes. As a check, the sums were repeated with lines of half as many, and with a Fourier series that is smoother from one line to the next, each time with other random shifts. That changes the given tables of Seebeck coefficients and conductivities by 2% or less, with a coefficient's size taken as at least 86 μV/K and at most 500.", "The highest power factor is sought among the dopings of 10¹⁷ to 10²¹ per cm³ that give the coefficient the carriers' own sign, and leave the Fermi level within 0.5 eV of the gap. At 900 K it is still rising at one of those limits."]}, "run_times": {"this_property": ["r²SCAN single point (20 atoms, 24 k-points): 14 s on 4 vCPUs (AMD EPYC).", "r²SCAN single point (20 atoms, 72 k-points): 11 s on 16 vCPUs (AMD EPYC).", "r²SCAN single point with band energies, 2 runs (20 atoms, 24 k-points): 9 s (bands at 31 k-points) and 14 s (bands at 52 k-points) on 16 vCPUs (AMD EPYC).", "r²SCAN+SOC single point with band energies, 8 runs (20 atoms, 24 k-points): from 39 s (bands at 28 k-points) to 7.8 min (bands at 224 k-points) on 16 vCPUs, summing to 29 min.", "BoltzTraP2, band interpolation and Boltzmann transport, 3 runs (20 atoms, 25 bands): from 14 s (714 irreducible k-points) to 33 s (1,421 irreducible k-points) on 4 vCPUs (AMD EPYC), summing to 64 s.", "BoltzTraP2, band interpolation and search for valleys (20 atoms, 25 bands, 308 irreducible k-points): 3 s on 4 vCPUs (AMD EPYC).", "Together these used 8.0 vCPU-hours."]}}